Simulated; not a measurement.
{"material": "Sb(0001) on SiO₂(101) (α-cristobalite structure)", "family": "metal films on oxides and halides", "design": {"metal": "Sb(0001)", "substrate": "cristobalite-SiO2(101)"}, "interface": "Sb(0001) on SiO₂(101) (α-cristobalite structure)", "metal_structure": "α-arsenic", "model": "A clean film on a clean face, at 0 K. It is strained to a common cell with at least six of its atoms to a layer, and never to a smaller one or a multiple of that, even where the two lattices match, so it usually meets the face at many different sites. The work of adhesion is the work to part them, or twice the metal's surface energy if that is less. The contact angle follows from it by the Young–Dupré equation.", "method": "r²SCAN+rVV10 with PAW, in the DFT code. The learned potential PET-MAD searched for the face's reconstruction and the film's placing, and DFT relaxed the lowest that it found, with the ceramic's lower half held and the film's outer layers rigid. There is no dipole correction. The search had left different reconstructions on the slab's top and its underside, and the film was laid on each. The first is the top's, and the second is the underside's, copied to the top. The work is counted from the more stable interface, which is the second, to the lower of the two bare slabs and of the two free films. The structures, the distances and the work before the sides relax are that interface's. The ceramic's surface energy is that of a slab with the lower of those two reconstructions on both sides, by r²SCAN+rVV10, with its own PAW datasets and a smooth cutoff centred on 540 eV. The metal's surface energy is for the film's own strain, by r²SCAN+rVV10, with its own PAW datasets and a smooth cutoff centred on 300 eV. The crystal was strained in the plane as the film is, and its planes' spacing was relaxed. A slab of eight such planes, with one cell in the plane and so no room to reconstruct, was relaxed along its normal, and counted from that crystal. Left free, its planes had moved sideways by under 0.5 Å. With no strain that method gives 0.29 J/m², against 0.30 at 450 eV in the DFT code. Each material's crystal and the ceramic's surface energy were calculated once beforehand, and aren't among this design's timed runs. The crystals are from the DFT code.", "check_against_measurements": {"summary": "The work of adhesion was compared with published wetting, mostly read at second hand (Harding 1970, Ogino 1973, Li 1992, Gladkikh 2015, and others). Nearly all is of liquid drops, whose works were divided by 0.78, the median ratio of the liquids' measured tensions to the calculated surface energies. On 46 pairs, changes were 0.73 J/m² off, against 0.84 for predicting none, but changes of substrate alone were no better than predicting none, and Fe, Co and Ni on silica came out about 1 J/m² too low. So the least change is supported only for a change of metal. A single contact angle, fitted to all pairs, does better, at 0.60. Pairs that reacted in the laboratory were left out, though some are allowed here, such as Ti on MgO. The angle was not scored, and the height and the barrier are unchecked. Three pairs that were found later, on Y₂O₃ and BaTiO₃, were missed by 0.4 to 0.6 J/m², and leave those figures nearly as they are. Only 16 of the listed crystals were compared, so the rest are unchecked, as are films of Sb, Bi and compounds.", "properties": {"work of adhesion": {"bar": "missed, with an error in a change of 0.73 J/m² where at most 0.45 was allowed, and 73% of signs right where 80% were needed", "least_change_taken_as_resolved": "0.8 J/m²"}}, "failed": {"a work of adhesion's change between two substrates": "an error in a change of 0.68 J/m², against a bar of 0.45 and 0.60 for predicting no change"}}, "caution": "Some of these results are doubtful; see the notes after them.", "work_of_adhesion_J_per_m2": null, "work_to_part_J_per_m2": null, "work_to_part_before_sides_relax_J_per_m2": null, "work_to_part_by_PET_MAD_J_per_m2": null, "given_back_as_sides_relax_J_per_m2": null, "contact_angle_degrees": null, "metal_surface_energy_J_per_m2": 0.24, "ceramic_surface_energy_mean_of_both_faces_J_per_m2": 0.78, "first_layer_above_highest_ceramic_atom_angstrom": null, "first_layer_to_nearest_ceramic_atom": null, "in_the_top_angstrom_of_a_cell_of_the_bare_face": "1 O, for the reconstruction under the film", "area_angstrom2": 122.5, "film_principal_strains": [-0.0201, -0.0369], "angle_as_laid_between_film_shortest_in_plane_bond_and_face_shortest_repeat_degrees": 29.6, "k_mesh": [3, 2, 1], "electron_barrier_with_HSE06_edges_eV": null, "ceramic_HSE06_gap_on_its_mesh_eV": 7.63, "barrier_range_over_the_middle_atoms_eV": null, "barrier_definition": "The bulk's HSE06 conduction edge, lined up on the electrostatic potential at the slab's middle atoms, less the slab's r²SCAN+rVV10 Fermi level. The range is the span of those atoms' line-ups. That span is between single sites of a thin, relaxed slab, and isn't the mean's error. In 173 test designs the innermost atoms alone moved the mean by at most about 0.25 eV.", "crystals": ["SiO₂ is indexed in P41212, with a = 4.897 Å, c = 6.746 Å, as DFT relaxed it. It started from the Crystallography Open Database's entry 9009686, which PET-MAD relaxed first.", "Sb is indexed in R-3m, with a = 4.328 Å, c = 11.344 Å, as DFT relaxed it. It started from the Crystallography Open Database's entry 9009655, which PET-MAD relaxed first."], "structure_relaxed_by_PET_MAD": {"cell_angstrom": [[-8.336, 0.0, 0.0], [0.0, -14.691, 0.0], [0.0, 0.0, 38.733]], "elements": ["O", "O", "O", "O", "O", "O", "Si", "Si", "Si", "O", "O", "O", "Si", "Si", "Si", "O", "O", "O", "O", "O", "O", "Si", "Si", "Si", "O", "O", "O", "Si", "Si", "Si", "O", "O", "O", "O", "O", "O", "O", "O", "O", "O", "O", "O", "Si", "Si", "Si", "O", "O", "O", "Si", "Si", "Si", "O", "O", "O", "O", "O", "O", "Si", "Si", "Si", "O", "O", "O", "Si", "Si", "Si", "O", "O", "O", "O", "O", "O", "O", "O", "O", "O", "O", "O", "Si", "Si", "Si", "O", "O", "O", "Si", "Si", "Si", "O", "O", "O", "O", "O", "O", "Si", "Si", "Si", "O", "O", "O", "Si", "Si", "Si", "O", "O", "O", "O", "O", "O", "O", "O", "O", "O", "O", "O", "Si", "Si", "Si", "O", "O", "O", "Si", "Si", "Si", "O", "O", "O", "O", "O", "O", "Si", "Si", "Si", "O", "O", "O", "Si", "Si", "Si", "O", "O", "O", "O", "O", "O", "Sb", "Sb", "Sb", "Sb", "Sb", "Sb", "Sb", "Sb", "Sb", "Sb", "Sb", "Sb", "Sb", "Sb", "Sb", "Sb", "Sb", "Sb", "Sb", "Sb", "Sb", "Sb", "Sb", "Sb", "Sb", "Sb", "Sb", "Sb", "Sb", "Sb", "Sb", "Sb", "Sb", "Sb", "Sb", "Sb", "Sb", "Sb", "Sb", "Sb", "Sb", "Sb", "Sb", "Sb", "Sb", "Sb", "Sb", "Sb"], "positions_angstrom": [[-5.527, -6.988, 5.5], [-5.527, -2.092, 5.5], [-5.527, -11.885, 5.5], [-7.74, -8.296, 6.55], [-7.74, -3.398, 6.55], [-7.74, -13.192, 6.55], [-0.417, -8.835, 7.697], [-0.417, -3.938, 7.697], [-0.417, -13.732, 7.697], [-0.844, -5.47, 7.425], [-0.844, -0.573, 7.425], [-0.844, -10.367, 7.425], [-4.929, -6.033, 6.72], [-4.929, -1.136, 6.72], [-4.929, -10.93, 6.72], [-5.401, -9.414, 6.678], [-5.401, -4.517, 6.678], [-5.401, -14.311, 6.678], [-5.673, -6.986, 7.857], [-5.673, -2.089, 7.857], [-5.673, -11.882, 7.857], [-6.161, -8.008, 6.639], [-6.161, -3.112, 6.639], [-6.161, -12.905, 6.639], [-1.748, -7.931, 7.692], [-1.748, -3.034, 7.692], [-1.748, -12.828, 7.692], [-2.122, -6.371, 7.845], [-2.122, -1.474, 7.845], [-2.122, -11.268, 7.845], [-3.333, -6.038, 6.838], [-3.333, -1.141, 6.838], [-3.333, -10.935, 6.838], [-7.99, -8.707, 9.103], [-7.99, -3.81, 9.103], [-7.99, -13.604, 9.103], [-2.543, -6.062, 9.364], [-2.543, -1.165, 9.364], [-2.543, -10.959, 9.364], [-5.753, -8.778, 10.438], [-5.753, -3.881, 10.438], [-5.753, -13.674, 10.438], [-7.338, -9.053, 10.53], [-7.338, -4.156, 10.53], [-7.338, -13.95, 10.53], [-7.6, -5.707, 10.88], [-7.6, -0.81, 10.88], [-7.6, -10.604, 10.88], [-2.906, -5.927, 10.928], [-2.906, -1.03, 10.928], [-2.906, -10.824, 10.928], [-3.278, -9.28, 11.217], [-3.278, -4.384, 11.217], [-3.278, -14.177, 11.217], [-4.184, -6.834, 11.312], [-4.184, -1.937, 11.312], [-4.184, -11.731, 11.312], [-4.594, -8.385, 11.488], [-4.594, -3.488, 11.488], [-4.594, -13.282, 11.488], [-8.035, -8.143, 11.67], [-8.035, -3.246, 11.67], [-8.035, -13.04, 11.67], [-0.061, -6.602, 11.965], [-0.061, -1.706, 11.965], [-0.061, -11.499, 11.965], [-1.648, -6.356, 11.833], [-1.648, -1.459, 11.833], [-1.648, -11.253, 11.833], [-5.143, -8.642, 12.992], [-5.103, -3.754, 13.005], [-5.137, -13.534, 12.992], [-7.959, -6.214, 13.468], [-7.966, -1.318, 13.471], [-7.969, -11.115, 13.473], [-3.054, -8.8, 14.575], [-3.058, -3.911, 14.689], [-3.057, -13.688, 14.601], [-4.646, -9.03, 14.47], [-4.643, -4.14, 14.497], [-4.647, -13.925, 14.47], [-4.997, -5.684, 14.806], [-4.988, -0.785, 14.764], [-4.987, -10.579, 14.78], [-0.149, -5.954, 14.969], [-0.146, -1.051, 14.975], [-0.151, -10.847, 14.976], [-0.554, -9.299, 15.187], [-0.536, -4.404, 15.187], [-0.551, -14.194, 15.184], [-1.458, -6.841, 15.305], [-1.441, -1.949, 15.335], [-1.449, -11.742, 15.338], [-1.836, -8.39, 15.541], [-1.802, -3.498, 15.602], [-1.83, -13.292, 15.56], [-5.408, -8.141, 15.586], [-5.444, -3.24, 15.574], [-5.426, -13.036, 15.575], [-5.712, -6.597, 15.93], [-5.697, -1.685, 15.901], [-5.702, -11.484, 15.909], [-7.298, -6.347, 15.988], [-7.277, -1.413, 15.984], [-7.284, -11.214, 15.986], [-2.273, -8.558, 17.089], [-2.13, -3.66, 17.182], [-2.243, -13.484, 17.114], [-5.127, -6.238, 17.39], [-5.048, -1.326, 17.333], [-5.084, -11.128, 17.357], [-1.45, -8.455, 19.607], [-1.493, -3.635, 19.776], [-1.456, -13.371, 19.648], [-2.669, -8.824, 18.616], [-2.639, -3.949, 18.674], [-2.664, -13.736, 18.638], [-3.04, -5.5, 18.837], [-3.034, -0.594, 18.88], [-3.018, -10.383, 18.837], [-6.966, -5.613, 19.976], [-6.993, -0.719, 19.842], [-6.961, -10.504, 19.711], [-7.394, -9.344, 18.609], [-7.51, -4.607, 18.773], [-7.555, -14.51, 18.57], [-7.695, -7.036, 20.084], [-7.764, -2.112, 20.017], [-7.666, -11.916, 19.449], [-8.203, -8.519, 19.796], [-8.232, -3.634, 19.906], [-8.192, -13.408, 19.627], [-3.949, -7.931, 19.051], [-3.932, -3.039, 19.025], [-3.941, -12.823, 19.04], [-4.377, -6.394, 18.794], [-4.356, -1.505, 18.763], [-4.348, -11.286, 18.77], [-5.38, -5.875, 19.971], [-5.417, -1.013, 19.893], [-5.386, -10.762, 19.913], [-7.692, -9.638, 20.929], [-7.586, -4.578, 21.127], [-7.53, -14.248, 20.912], [-9.721, -11.995, 23.767], [-7.641, -22.963, 23.839], [-9.732, -19.334, 23.845], [-7.635, -15.712, 23.795], [-5.553, -11.985, 23.758], [-11.81, -22.99, 23.83], [-5.535, -19.34, 23.856], [-11.799, -15.692, 23.78], [-7.636, -10.756, 25.331], [-5.544, -21.769, 25.424], [-7.633, -18.113, 25.402], [-5.549, -14.427, 25.325], [-11.806, -10.764, 25.342], [-9.733, -21.766, 25.418], [-11.8, -18.085, 25.417], [-9.718, -14.432, 25.332], [-11.804, -13.165, 27.941], [-9.72, -9.493, 27.941], [-11.804, -20.511, 27.941], [-9.72, -16.838, 27.941], [-7.636, -13.165, 27.941], [-5.552, -9.493, 27.941], [-7.636, -20.511, 27.941], [-5.552, -16.838, 27.941], [-9.72, -11.941, 29.451], [-7.636, -22.959, 29.451], [-9.72, -19.286, 29.451], [-7.636, -15.614, 29.451], [-5.552, -11.941, 29.451], [-11.804, -22.959, 29.451], [-5.552, -19.286, 29.451], [-11.804, -15.614, 29.451], [-7.636, -10.717, 31.722], [-5.552, -21.735, 31.722], [-7.636, -18.062, 31.722], [-5.552, -14.39, 31.722], [-11.804, -10.717, 31.722], [-9.72, -21.735, 31.722], [-11.804, -18.062, 31.722], [-9.72, -14.39, 31.722], [-11.804, -13.165, 33.233], [-9.72, -9.493, 33.233], [-11.804, -20.511, 33.233], [-9.72, -16.838, 33.233], [-7.636, -13.165, 33.233], [-5.552, -9.493, 33.233], [-7.636, -20.511, 33.233], [-5.552, -16.838, 33.233]]}, "structure_relaxed_by_DFT": {"cell_angstrom": [[-8.336, 0.0, 0.0], [0.0, -14.691, 0.0], [0.0, 0.0, 38.733]], "elements": ["O", "O", "O", "O", "O", "O", "Si", "Si", "Si", "O", "O", "O", "Si", "Si", "Si", "O", "O", "O", "O", "O", "O", "Si", "Si", "Si", "O", "O", "O", "Si", "Si", "Si", "O", "O", "O", "O", "O", "O", "O", "O", "O", "O", "O", "O", "Si", "Si", "Si", "O", "O", "O", "Si", "Si", "Si", "O", "O", "O", "O", "O", "O", "Si", "Si", "Si", "O", "O", "O", "Si", "Si", "Si", "O", "O", "O", "O", "O", "O", "O", "O", "O", "O", "O", "O", "Si", "Si", "Si", "O", "O", "O", "Si", "Si", "Si", "O", "O", "O", "O", "O", "O", "Si", "Si", "Si", "O", "O", "O", "Si", "Si", "Si", "O", "O", "O", "O", "O", "O", "O", "O", "O", "O", "O", "O", "Si", "Si", "Si", "O", "O", "O", "Si", "Si", "Si", "O", "O", "O", "O", "O", "O", "Si", "Si", "Si", "O", "O", "O", "Si", "Si", "Si", "O", "O", "O", "O", "O", "O", "Sb", "Sb", "Sb", "Sb", "Sb", "Sb", "Sb", "Sb", "Sb", "Sb", "Sb", "Sb", "Sb", "Sb", "Sb", "Sb", "Sb", "Sb", "Sb", "Sb", "Sb", "Sb", "Sb", "Sb", "Sb", "Sb", "Sb", "Sb", "Sb", "Sb", "Sb", "Sb", "Sb", "Sb", "Sb", "Sb", "Sb", "Sb", "Sb", "Sb", "Sb", "Sb", "Sb", "Sb", "Sb", "Sb", "Sb", "Sb"], "positions_angstrom": [[-5.527, -6.988, 5.5], [-5.527, -2.092, 5.5], [-5.527, -11.885, 5.5], [-7.74, -8.296, 6.55], [-7.74, -3.398, 6.55], [-7.74, -13.192, 6.55], [-0.417, -8.835, 7.697], [-0.417, -3.938, 7.697], [-0.417, -13.732, 7.697], [-0.844, -5.47, 7.425], [-0.844, -0.573, 7.425], [-0.844, -10.367, 7.425], [-4.929, -6.033, 6.72], [-4.929, -1.136, 6.72], [-4.929, -10.93, 6.72], [-5.401, -9.414, 6.678], [-5.401, -4.517, 6.678], [-5.401, -14.311, 6.678], [-5.673, -6.986, 7.857], [-5.673, -2.089, 7.857], [-5.673, -11.882, 7.857], [-6.161, -8.008, 6.639], [-6.161, -3.112, 6.639], [-6.161, -12.905, 6.639], [-1.748, -7.931, 7.692], [-1.748, -3.034, 7.692], [-1.748, -12.828, 7.692], [-2.122, -6.371, 7.845], [-2.122, -1.474, 7.845], [-2.122, -11.268, 7.845], [-3.333, -6.038, 6.838], [-3.333, -1.141, 6.838], [-3.333, -10.935, 6.838], [-7.99, -8.707, 9.103], [-7.99, -3.81, 9.103], [-7.99, -13.604, 9.103], [-2.543, -6.062, 9.364], [-2.543, -1.165, 9.364], [-2.543, -10.959, 9.364], [-5.753, -8.778, 10.438], [-5.753, -3.881, 10.438], [-5.753, -13.674, 10.438], [-7.338, -9.053, 10.53], [-7.338, -4.156, 10.53], [-7.338, -13.95, 10.53], [-7.6, -5.707, 10.88], [-7.6, -0.81, 10.88], [-7.6, -10.604, 10.88], [-2.906, -5.927, 10.928], [-2.906, -1.03, 10.928], [-2.906, -10.824, 10.928], [-3.278, -9.28, 11.217], [-3.278, -4.384, 11.217], [-3.278, -14.177, 11.217], [-4.184, -6.834, 11.312], [-4.184, -1.937, 11.312], [-4.184, -11.731, 11.312], [-4.594, -8.385, 11.488], [-4.594, -3.488, 11.488], [-4.594, -13.282, 11.488], [-8.035, -8.143, 11.67], [-8.035, -3.246, 11.67], [-8.035, -13.04, 11.67], [-0.061, -6.602, 11.965], [-0.061, -1.706, 11.965], [-0.061, -11.499, 11.965], [-1.648, -6.356, 11.833], [-1.648, -1.459, 11.833], [-1.648, -11.253, 11.833], [-5.155, -8.642, 12.982], [-5.115, -3.759, 12.994], [-5.155, -13.545, 12.98], [-7.954, -6.21, 13.462], [-7.956, -1.32, 13.463], [-7.956, -11.111, 13.463], [-3.054, -8.797, 14.54], [-3.064, -3.906, 14.661], [-3.06, -13.68, 14.548], [-4.649, -9.039, 14.46], [-4.649, -4.15, 14.489], [-4.651, -13.937, 14.459], [-4.996, -5.7, 14.778], [-4.982, -0.799, 14.749], [-4.988, -10.592, 14.742], [-0.148, -5.952, 14.967], [-0.147, -1.05, 14.967], [-0.145, -10.843, 14.968], [-0.554, -9.294, 15.161], [-0.544, -4.401, 15.17], [-0.556, -14.19, 15.145], [-1.458, -6.843, 15.286], [-1.446, -1.948, 15.311], [-1.448, -11.739, 15.304], [-1.842, -8.393, 15.524], [-1.812, -3.495, 15.592], [-1.838, -13.29, 15.526], [-5.415, -8.154, 15.572], [-5.461, -3.254, 15.556], [-5.431, -13.047, 15.557], [-5.704, -6.605, 15.92], [-5.698, -1.695, 15.892], [-5.691, -11.49, 15.892], [-7.292, -6.344, 15.977], [-7.278, -1.412, 15.969], [-7.276, -11.213, 15.972], [-2.298, -8.572, 17.054], [-2.161, -3.653, 17.159], [-2.278, -13.486, 17.059], [-5.092, -6.238, 17.358], [-5.04, -1.348, 17.312], [-5.04, -11.128, 17.313], [-1.434, -8.44, 19.548], [-1.48, -3.6, 19.739], [-1.433, -13.356, 19.562], [-2.667, -8.83, 18.598], [-2.638, -3.946, 18.672], [-2.662, -13.74, 18.601], [-3.02, -5.505, 18.813], [-3.014, -0.606, 18.812], [-3.0, -10.394, 18.808], [-6.963, -5.597, 19.948], [-6.981, -0.697, 19.819], [-6.959, -10.497, 19.658], [-7.374, -9.324, 18.556], [-7.505, -4.592, 18.735], [-7.533, -14.509, 18.518], [-7.683, -7.025, 20.013], [-7.74, -2.099, 19.951], [-7.646, -11.906, 19.327], [-8.186, -8.513, 19.757], [-8.218, -3.618, 19.88], [-8.167, -13.393, 19.566], [-3.95, -7.937, 19.019], [-3.938, -3.044, 19.017], [-3.941, -12.834, 19.006], [-4.364, -6.394, 18.783], [-4.349, -1.508, 18.753], [-4.335, -11.292, 18.75], [-5.377, -5.862, 19.929], [-5.401, -0.982, 19.862], [-5.384, -10.754, 19.86], [-7.705, -9.652, 20.865], [-7.585, -4.568, 21.085], [-7.518, -14.21, 20.854], [-9.71, -11.982, 23.771], [-7.632, -22.944, 23.889], [-9.731, -19.333, 23.89], [-7.622, -15.728, 23.849], [-5.553, -11.987, 23.772], [-11.804, -22.982, 23.847], [-5.526, -19.328, 23.9], [-11.766, -15.707, 23.78], [-7.631, -10.755, 25.351], [-5.531, -21.766, 25.458], [-7.632, -18.121, 25.453], [-5.519, -14.435, 25.331], [-11.801, -10.768, 25.346], [-9.736, -21.768, 25.454], [-11.79, -18.077, 25.449], [-9.71, -14.424, 25.344], [-11.806, -13.169, 27.887], [-9.722, -9.497, 27.887], [-11.806, -20.515, 27.887], [-9.722, -16.842, 27.887], [-7.638, -13.169, 27.887], [-5.554, -9.497, 27.887], [-7.638, -20.515, 27.887], [-5.554, -16.842, 27.887], [-9.722, -11.945, 29.397], [-7.638, -22.963, 29.397], [-9.722, -19.291, 29.397], [-7.638, -15.618, 29.397], [-5.554, -11.945, 29.397], [-11.806, -22.963, 29.397], [-5.554, -19.291, 29.397], [-11.806, -15.618, 29.397], [-7.638, -10.721, 31.668], [-5.554, -21.739, 31.668], [-7.638, -18.066, 31.668], [-5.554, -14.394, 31.668], [-11.806, -10.721, 31.668], [-9.722, -21.739, 31.668], [-11.806, -18.066, 31.668], [-9.722, -14.394, 31.668], [-11.806, -13.169, 33.179], [-9.722, -9.497, 33.179], [-11.806, -20.515, 33.179], [-9.722, -16.842, 33.179], [-7.638, -13.169, 33.179], [-5.554, -9.497, 33.179], [-7.638, -20.515, 33.179], [-5.554, -16.842, 33.179]]}, "notes_on_the_results": {"warnings": ["The face's reconstructions come from short searches, so the film or the bare face may prefer yet another.", "To fit the cell, the film's area is reduced by over 5%. The metal's surface energy is that strained film's. The comparison with measurements used unstrained ones, so it doesn't test this one.", "The film lies far from the ceramic, and its relaxation tested each atom's force but not the net pull on the film. So it may lie a little high."], "why_null": "Values of work_of_adhesion_J_per_m2, work_to_part_J_per_m2, work_to_part_before_sides_relax_J_per_m2, work_to_part_by_PET_MAD_J_per_m2, given_back_as_sides_relax_J_per_m2, contact_angle_degrees, first_layer_above_highest_ceramic_atom_angstrom, first_layer_to_nearest_ceramic_atom, electron_barrier_with_HSE06_edges_eV and barrier_range_over_the_middle_atoms_eV that aren't known to be sound are left out."}, "run_times": ["search of a film's placings with PET-MAD (192 atoms): 119 s on 16 vCPUs (AMD EPYC).", "r²SCAN+rVV10 relaxation of a slab, 5 runs (48 to 192 atoms): 48 to 366 s each on 16 vCPUs (AMD EPYC, Intel Xeon).", "r²SCAN+rVV10 single point of a bare slab, 2 runs (144 atoms): 42 to 46 s each on 16 vCPUs (AMD EPYC).", "r²SCAN+rVV10 single point of a bare film in the DFT code, 2 runs (48 atoms): 44 to 50 s each on 16 vCPUs (AMD EPYC).", "r²SCAN+rVV10 single point of a joined cell, 2 runs (192 atoms): 52 to 72 s each on 32 vCPUs (AMD EPYC).", "r²SCAN+rVV10 single point of a crystal (12 atoms): 40 s on 16 vCPUs (Intel Xeon).", "HSE06 single point of a crystal (12 atoms): 16 s on 16 vCPUs (Intel Xeon).", "search of a film's placings with PET-MAD (192 atoms): 129 s on 16 vCPUs (AMD EPYC).", "r²SCAN+rVV10 relaxation of a joined cell (192 atoms): 283 s on 32 vCPUs (Intel Xeon).", "r²SCAN+rVV10 relaxation of a bare slab, 2 runs (144 atoms): 137 to 198 s each on 16 vCPUs (AMD EPYC, Intel Xeon).", "r²SCAN+rVV10 relaxation of a bare film in the DFT code, 2 runs (48 atoms): 88 to 116 s each on 16 vCPUs (AMD EPYC).", "r²SCAN+rVV10 relaxation of a metal's crystal and slab, 4 runs (8 atoms): 15 to 71 s each on 16 vCPUs (AMD EPYC, Intel Xeon)."]}